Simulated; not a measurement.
{"formula": "TiAgIn2", "space_group": "P4/mmm", "property": "electric field gradients and quadrupole couplings", "method": {"name": "r²SCAN", "program": "dft", "known_error": "In our tests on 74 crystals, none a known magnet or with a U, 83 quadrupole couplings lay typically 10% from the measured ones, but small ones can be far off, and in four salts with nearly degenerate d orbitals Fe's Mössbauer splittings were mostly 1.6 to 3 times too large."}, "notes": ["The gradients are for atoms at rest. Vzz is the tensor's principal value of largest size. A coupling is the size of eQVzz/h, for the isotope's tabulated quadrupole moment Q (Stone, IAEA, INDC(NDS)-0833, 2021).", "Spin–orbit coupling is left out, which can move the gradients at and beside In. In our tests it moved some heavy elements' by next to nothing, and Bi's in Bi₂Se₃ by over half.", "The gradients are those of the magnetic state, whose order, uneven filling of the orbitals or slight distortion can give a site a gradient or an asymmetry that the structure's symmetry forbids. Where it makes a site's atoms differ, the largest is given. An NQR line leaves out the hyperfine field of that order, which would split it."], "caution": "Some of these results are doubtful; see the notes after them.", "values": {"sites": {"Ti": {"Vzz_1e21_V_per_m2": 4.18, "asymmetry": 0.12, "isotope": "49Ti", "quadrupole_coupling_size_MHz": 25.0, "highest_NQR_line_MHz": 5.35}, "Ag": {"Vzz_1e21_V_per_m2": 1.4, "asymmetry": 0.07}, "In": {"Vzz_1e21_V_per_m2": -0.87, "asymmetry": 0.12, "Vzz_axis": "along c", "isotope": "115In", "quadrupole_coupling_size_MHz": 16.3, "highest_NQR_line_MHz": 2.72}}}, "structure": {"cell": {"a": 3.065, "c": 8.239}, "sites": [["Ti", "1a", 0, 0, 0], ["Ag", "1b", 0, 0, 0.5], ["In", "2h", 0.5, 0.5, 0.2462]], "relaxed_in": "r²SCAN", "starting_structure": "a calculated one from the Alexandria database"}, "ground_state": {"method": "r²SCAN", "program": "dft", "energy_above_hull_meV_per_atom": 63, "magnetic_order": "antiferromagnetic", "kind_of_order_is_decided_in_this_method": false}, "notes_on_the_results": {"notes": ["By Löwdin's projections, In's p orbital along the axis of Vzz holds 0.91 electrons, and the two across it 0.79 each on average. These counts move charge from anions to cations, so they compare only between sites with like neighbours, and to about 0.03 electron. In our tests an imbalance of under 0.2 electron followed the gradient poorly.", "At Ti and Ag, a coarser mesh of k-points may change the gradient by up to a quarter, or by 0.04 × 10²¹ V/m² where it is small.", "The remaining notes are on the crystal's structure and ground state.", "The magnetic order is undecided, since the lowest states are too close to rank with confidence. Only some starts reach its moments, and DFT often gives such a metal moments that the real one lacks, so this one's may not be real."]}, "run_times": {"this_property": ["r²SCAN single point with electric field gradients, 2 runs (8 atoms, spin-polarised): 98 s (1,248 k-points) and 1.7 min (2,640 k-points) on 16 vCPUs.", "r²SCAN single point (8 atoms, 1,440 k-points, spin-polarised): 1.7 min on 16 vCPUs (AMD EPYC).", "Together these used 80 vCPU-minutes."]}}